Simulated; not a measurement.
{"formula": "C4H2N2NiO5S", "space_group": "P2_1", "property": "electric field gradients and quadrupole couplings", "method": {"name": "r²SCAN+rVV10", "program": "our DFT code", "known_error": "In our tests on 74 crystals, none a known magnet or with a U, 83 quadrupole couplings lay typically 10% from the measured ones, but small ones can be far off, and in four salts with nearly degenerate d orbitals Fe's Mössbauer splittings were mostly 1.6 to 3 times too large."}, "notes": ["The gradients are for atoms at rest. Vzz is the tensor's principal value of largest size. A coupling is the size of eQVzz/h, for the isotope's tabulated quadrupole moment Q (Stone, IAEA, INDC(NDS)-0833, 2021). A site's number counts its element's sites in the structure's order.", "The gradients are those of the magnetic state, whose order, uneven filling of the orbitals or slight distortion can give a site a gradient or an asymmetry that the structure's symmetry forbids. Where it makes a site's atoms differ, the largest is given. An NQR line leaves out the hyperfine field of that order, which would split it.", "Our tests had no ²H, and no ¹⁴N in a molecule. Where water or a CH₃, NH₃ or NH₄ group turns, a measured coupling is an average, and can be far smaller.", "The remaining notes are on the crystal's structure and ground state.", "Without a U, the gap in r²SCAN+rVV10 of a compound with moments on an open d shell can be several times too narrow.", "r²SCAN+rVV10 can choose the wrong magnetic order, or give one to a crystal that really has none."], "caution": "Some of these results are doubtful; see the notes after them.", "structure": {"cell": {"a": 7.037, "b": 7.018, "c": 12.971, "beta": 91.44}, "sites": [["Ni", "2a", 0.2054, 0, 0.3191], ["Ni", "2a", 0.2795, 0.996, 0.8201], ["C", "2a", 0.0917, 0.6901, 0.192], ["C", "2a", 0.1904, 0.824, 0.121], ["C", "2a", 0.2026, 0.6588, 0.9352], ["C", "2a", 0.228, 0.8133, 0.0146], ["C", "2a", 0.4029, 0.9243, 0.5103], ["C", "2a", 0.4195, 0.9302, 0.6191], ["C", "2a", 0.4235, 0.3703, 0.3064], ["C", "2a", 0.451, 0.407, 0.5717], ["O", "2a", -0.0052, 0.5601, 0.152], ["O", "2a", 0.0646, 0.5866, 0.6718], ["O", "2a", 0.1064, 0.7304, 0.2868], ["O", "2a", 0.1745, 0.4916, 0.9601], ["O", "2a", 0.2212, 0.717, 0.8425], ["O", "2a", 0.2806, 0.3913, 0.5481], ["O", "2a", 0.289, 0.2762, 0.3404], ["O", "2a", 0.3585, 0.2721, 0.8295], ["O", "2a", 0.4491, 0.4145, 0.2134], ["O", "2a", 0.4811, 0.9189, 0.3361], ["N", "2a", 0.2259, 0.9624, 0.4771], ["N", "2a", 0.2351, 0.993, 0.1613], ["N", "2a", 0.257, 0.9816, 0.6621], ["N", "2a", 0.3002, 0.9752, 0.9798], ["H", "2a", 0.1276, 0.6221, 0.7379], ["H", "2a", 0.1477, 0.4957, 0.6359], ["H", "2a", 0.2751, 0.3586, 0.8681], ["H", "2a", 0.4024, 0.3366, 0.767], ["S", "2a", 0.0916, 0.0106, 0.5734], ["S", "2a", 0.3179, 0.1317, 0.0719]], "relaxed_in": "r²SCAN+rVV10", "starting_structure": "a measured one from the Crystallography Open Database"}, "values": {"sites": {"Ni1": {"Vzz_1e21_V_per_m2": -2.35, "asymmetry": 0.46, "isotope": "61Ni", "quadrupole_coupling_size_MHz": 9.2, "highest_NQR_line_MHz": 4.76}, "Ni2": {"Vzz_1e21_V_per_m2": -1.18, "asymmetry": 0.59, "isotope": "61Ni", "quadrupole_coupling_size_MHz": 4.62, "highest_NQR_line_MHz": 2.44}, "C1": {"Vzz_1e21_V_per_m2": 3.15, "asymmetry": 0.14}, "C2": {"Vzz_1e21_V_per_m2": -2.22, "asymmetry": 0.83}, "C3": {"Vzz_1e21_V_per_m2": 3.14, "asymmetry": 0.35}, "C4": {"Vzz_1e21_V_per_m2": -2.01, "asymmetry": 0.79}, "C5": {"Vzz_1e21_V_per_m2": -1.96, "asymmetry": 0.67}, "C6": {"Vzz_1e21_V_per_m2": -2.18, "asymmetry": 0.79}, "C7": {"Vzz_1e21_V_per_m2": 3.1, "asymmetry": 0.15}, "C8": {"Vzz_1e21_V_per_m2": 3.15, "asymmetry": 0.32}, "O1": {"Vzz_1e21_V_per_m2": -13.4, "asymmetry": 0.55, "isotope": "17O", "quadrupole_coupling_size_MHz": 8.32, "highest_NQR_line_MHz": 2.37}, "O2": {"Vzz_1e21_V_per_m2": -12.1, "asymmetry": 0.69, "isotope": "17O", "quadrupole_coupling_size_MHz": 7.46, "highest_NQR_line_MHz": 2.08}, "O3": {"Vzz_1e21_V_per_m2": -10.2, "asymmetry": 0.87, "isotope": "17O", "quadrupole_coupling_size_MHz": 6.31, "highest_NQR_line_MHz": 1.71}, "O4": {"Vzz_1e21_V_per_m2": -13.5, "asymmetry": 0.29, "isotope": "17O", "quadrupole_coupling_size_MHz": 8.35, "highest_NQR_line_MHz": 2.47}, "O5": {"Vzz_1e21_V_per_m2": 10.6, "asymmetry": 0.76, "isotope": "17O", "quadrupole_coupling_size_MHz": 6.54, "highest_NQR_line_MHz": 1.8}, "O6": {"Vzz_1e21_V_per_m2": -13.8, "asymmetry": 0.29, "isotope": "17O", "quadrupole_coupling_size_MHz": 8.52, "highest_NQR_line_MHz": 2.51}, "O7": {"Vzz_1e21_V_per_m2": -14.6, "asymmetry": 0.49, "isotope": "17O", "quadrupole_coupling_size_MHz": 9.06, "highest_NQR_line_MHz": 2.61}, "O8": {"Vzz_1e21_V_per_m2": -12.7, "asymmetry": 0.68, "isotope": "17O", "quadrupole_coupling_size_MHz": 7.84, "highest_NQR_line_MHz": 2.19}, "O9": {"Vzz_1e21_V_per_m2": -10.6, "asymmetry": 0.79, "isotope": "17O", "quadrupole_coupling_size_MHz": 6.56, "highest_NQR_line_MHz": 1.79}, "O10": {"Vzz_1e21_V_per_m2": 10.4, "asymmetry": 0.79, "isotope": "17O", "quadrupole_coupling_size_MHz": 6.43, "highest_NQR_line_MHz": 1.76}, "N1": {"Vzz_1e21_V_per_m2": -6.39, "asymmetry": 0.18, "Vzz_axis": "at 47° to its shortest bond (to C)", "isotope": "14N", "quadrupole_coupling_size_MHz": 3.16, "highest_NQR_line_MHz": 2.51}, "N2": {"Vzz_1e21_V_per_m2": -6.23, "asymmetry": 0.39, "Vzz_axis": "at 45° to its shortest bond (to C)", "isotope": "14N", "quadrupole_coupling_size_MHz": 3.08, "highest_NQR_line_MHz": 2.61}, "N3": {"Vzz_1e21_V_per_m2": -6.24, "asymmetry": 0.36, "Vzz_axis": "at 45° to its shortest bond (to C)", "isotope": "14N", "quadrupole_coupling_size_MHz": 3.08, "highest_NQR_line_MHz": 2.59}, "N4": {"Vzz_1e21_V_per_m2": -6.56, "asymmetry": 0.19, "Vzz_axis": "at 46° to its shortest bond (to C)", "isotope": "14N", "quadrupole_coupling_size_MHz": 3.24, "highest_NQR_line_MHz": 2.59}, "H1": {"Vzz_1e21_V_per_m2": 3.1, "asymmetry": 0.11, "isotope": "2H", "quadrupole_coupling_size_MHz": 0.214, "highest_NQR_line_MHz": 0.167}, "H2": {"Vzz_1e21_V_per_m2": 3.03, "asymmetry": 0.14, "isotope": "2H", "quadrupole_coupling_size_MHz": 0.209, "highest_NQR_line_MHz": 0.164}, "H3": {"Vzz_1e21_V_per_m2": 3.05, "asymmetry": 0.14, "isotope": "2H", "quadrupole_coupling_size_MHz": 0.21, "highest_NQR_line_MHz": 0.165}, "H4": {"Vzz_1e21_V_per_m2": 3.16, "asymmetry": 0.12, "isotope": "2H", "quadrupole_coupling_size_MHz": 0.219, "highest_NQR_line_MHz": 0.17}, "S1": {"Vzz_1e21_V_per_m2": 21.2, "asymmetry": 0.31, "isotope": "33S", "quadrupole_coupling_size_MHz": 35.5, "highest_NQR_line_MHz": 18.0}, "S2": {"Vzz_1e21_V_per_m2": 21.7, "asymmetry": 0.42, "isotope": "33S", "quadrupole_coupling_size_MHz": 36.5, "highest_NQR_line_MHz": 18.8}}}, "ground_state": {"method": "r²SCAN+rVV10", "program": "our DFT code", "energy_above_hull_meV_per_atom": 178, "magnetic_order": "antiferromagnetic"}, "notes_on_the_results": {"notes": ["By Löwdin's projections, N1's p orbital along the axis of Vzz holds 1.54 electrons, and the two across it 1.22 each on average; N3's p orbital along the axis of Vzz holds 1.53 electrons, and the two across it 1.22 each on average; N4's p orbital along the axis of Vzz holds 1.54 electrons, and the two across it 1.21 each on average. These counts move charge from anions to cations, so they compare only between sites with like neighbours, and to about 0.03 electron. In our tests such counts followed large changes of a gradient, but not always those of about 10%.", "The gradient at Ni1 and Ni2 is less sure than the known error says. In our repeats of gradients over 0.3 × 10²¹ V/m² that passed our other checks, our DFT code's and VASP's sizes differed by over a quarter at 17 of 48 sites of Ni and 12 of 44 of Ir, against 4% of all others.", "Where the asymmetry is near 1, Vzz's sign and axis say little."]}, "run_times": {"this_property": ["Our DFT code, r²SCAN+rVV10 single point with electric field gradients (60 atoms, 64 k-points, spin-polarised): 3.2 min on 16 vCPUs (AMD EPYC).", "Our DFT code, r²SCAN+rVV10 single point (60 atoms, 64 k-points, spin-polarised): 3.9 min on 16 vCPUs (AMD EPYC).", "Together these used 1.9 vCPU-hours."]}}